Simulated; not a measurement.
{"property": "core-level binding energies and their shifts (XPS)", "surface": "bare Si(100), with buckled dimers (p(2×2))", "species": "Si2Cl6 (hexachlorodisilane), after a reaction on the surface. It is split into Cl5Si2 (bonded to the surface's Si) and Cl (bonded to the surface's Si). Within the adsorbate 1 Si–Cl bond opened.", "structure_from": "r²SCAN+rVV10 in our DFT code relaxed it, after a search with a learned potential. That search was for the whole adsorbate and met this product on the way, so other products may lie lower, and the barrier to it wasn't calculated. In that functional it lies at -2.78 eV from the clean slab and the free adsorbate.", "series": ["Core levels of the products of the adsorption of Si2Cl6 on the bare (100) faces of group IV, changing the crystal", "Core levels of the products of the adsorption of Si2Cl6 on Si(100), changing how the surface is ended"], "slab": "The slab was cut from the bulk crystal, with 7 atomic layers and an H-capped back. The lowest 2 layers and their H are held. Here its cell has 58 Si, 16 H and 6 Cl in all, on 1.18 nm², which makes 0.85 of the added species per nm². The p(2×2) buckling stands in for the real face's closely related c(4×2).", "definition": "A binding energy is the energy that takes one electron out of that atom's core shell, with the other electrons relaxed and the nuclei held, as in the main line of an X-ray photoelectron spectrum (XPS). It counts from the clean face's vacuum level, with the substrate's own lines held where they are on the clean face, as spectra are aligned in practice. A measured spectrum counts from the sample's Fermi level, and so lies several eV lower, so it's the distances between the lines here, the substrate's included, that compare with one. A shift is this line less the other, so that a positive one is a higher binding energy. Its initial-state part is the change in the depth of the shell's Kohn–Sham level without a hole, and its final-state part is the rest, which is negative where the hole is better screened. Satellites, multiplets and vibrations are left out.", "method": "Plane-wave PAW DFT in VASP 6.6.1, in r²SCAN, HSE06 and PBEsol, all on that one structure, with a cutoff of 450 eV, real-space projectors, Gaussian smearing of 0.05 eV, a shifted 2×2 mesh, and the Coulomb kernel cut off across the vacuum. The PAW files are Si_GW, H and Cl_GW. Each energy is the difference of two self-consistent total energies, with and without the hole (ΔSCF). The hole is spherical and has no spin, and the rest of the core is frozen. The runs have no spin. The electron leaves the slab. Our own classical correction turns the thin slab, with a hole in every cell, into a thick solid with one hole. It treats the hole as a charge in a layered dielectric (after Komsa and Pasquarello, Phys. Rev. Lett. 110, 095505, 2013), whose permittivity is the slab's own answer to a field in r²SCAN. With a hole the bands' fillings are held, with few or no empty bands, so VASP's warnings of too few bands and of their order are expected. The energy is minimised until a step gains under 3 meV, or for at most 16 steps (twice, if those still gain over 30), in PBEsol from the ground state's orbitals, and then in each other functional from the last one's. That aims at the state which grows out of the ground state, though where the hole pulls an empty level down, electrons can drift into it. HSE06 took one point of that mesh, plus r²SCAN's change from there to the whole mesh. Charges are Bader's, from critic2, and count the hole's own. They're only a rough guide to a shift, since a hole makes its atom's basin swell, and the border between two atoms of one element moves easily. So a species' gain of Bader electrons overstates what the hole draws from the slab, most of all where its atom is bonded to the surface. A bond here is a distance within about 0.4 Å of the sum of two covalent radii.", "scale": "The calculation gives only differences, so each functional is made to match one measured line of each element, which no shift depends on: Si 2p3/2 at 107.1 eV in SiH4 gas (our estimate from the 107.3 eV that Ozaki et al., 2016 give for Si 2p, which we take for the doublet's centre); Cl 2p3/2 at 207.39 eV in HCl gas (as given by Beach, 1985).", "known_errors": "Our lab check was on bare and ended faces of Si, Ge, diamond and SiC, small organic molecules on Si and Ge, and bare III–V faces. r²SCAN missed 31 measured shifts between two lines of one element in one sample by 0.12 eV on average, or 25% of their mean size (HSE06 by 0.12 eV and PBEsol by 0.14 eV), and by 0.6 at most, and had the right sign in 24 of the 25 of 0.2 eV or more. It missed 6 distances between lines of unlike elements by 0.17 eV on average, or 0.06% (HSE06 by 0.16 eV and PBEsol by 0.24 eV), and by 0.3 at most. In a change of those from one species or surface to another it missed by 0.23 eV, or 25% of the changes' mean size. That met our own marks. It had no case like this one, with such a species on this sort of substrate, so these values' errors may be larger. On the molecules by which we chose the PAW files, r²SCAN's shifts differed on average from those of all-electron PySCF, whose whole core relaxes, by 0.18 eV for Si (7%; 6 molecules; 0.11 eV in the final-state part alone) and 0.09 eV for Cl (3%; 7 molecules; 0.03 eV in the final-state part alone). In tests on a few insulators and semiconductors, a line moved by 0.03 eV on average and 0.16 at most with the holes twice as far apart, at the same coverage (21 holes, in PBEsol); by 0.03 eV on average and 0.10 at most with a thicker slab (9 holes, in PBEsol); by 0.01 eV on average and 0.08 at most with a finer k-mesh (15 holes, in PBEsol); by 0.03 eV on average and 0.13 at most with a cutoff of 600 eV and exact projectors (9 holes, in r²SCAN). No shift of a surface species from a free molecule was checked against measurements, and such a one also has the error of the face's vacuum level. The lines are for this coverage, and include the field of the species in the other cells. In three PBEsol tests outside metals, a quarter of the coverage moved a line by 0.14 to 0.37 eV, or 14 to 27% of the species' change to the vacuum level. A line also depends on its structure: bonds 0.02 Å shorter moved one molecule's Hf 4f by 0.22 eV.", "substrate": {"about": "Its own lines are of a hole on one atom near the clean slab's middle, which is only 4 Å under its outermost atoms, moved by their initial-state shifts to the mean of that element's atoms there.", "binding_energy_eV": {"Si 2p3/2": {"r²SCAN": 104.24, "HSE06": 104.29, "PBEsol": 104.34}}, "standard_deviation_of_those_atoms'_levels_in_r²SCAN_eV": {"Si": 0.17}, "electronic_permittivity_in_the_slab's_middle_in_r²SCAN": 12.5, "change_of_the_vacuum_level_from_the_clean_face's_in_r²SCAN_eV": -0.03}, "lines": [{"line": "Si 2p3/2", "atom": "Si1", "which_is": "Si in Cl5Si2, bonded to 2 Cl and Si, and to Si of the surface", "atoms_like_it_with_itself": 1, "bond_lengths_ang": {"Cl": [2.05, 2.07], "Si": [2.35], "surface Si": [2.33]}, "height_over_the_clean_face's_outermost_heavy_atom_ang": 1.8, "binding_energy_eV": {"r²SCAN": 106.73, "HSE06": 106.83, "PBEsol": 106.6}, "shifts": [{"from": "the substrate's own line", "eV": {"r²SCAN": 2.48, "HSE06": 2.53, "PBEsol": 2.26}, "initial-state_part_in_r²SCAN_eV": 1.78, "final-state_part_in_r²SCAN_eV": 0.7}, {"from": "free Si2Cl6's Si bonded to 3 Cl and Si", "eV": {"r²SCAN": -2.45, "HSE06": -2.47, "PBEsol": -2.45}, "initial-state_part_in_r²SCAN_eV": -0.53, "final-state_part_in_r²SCAN_eV": -1.92}], "in_r²SCAN": {"bader_charge_without_and_with_the_hole_e": [1.31, 0.35], "species'_gain_of_bader_electrons_with_the_hole": 0.61, "correction_for_the_hole's_images_already_included_eV": 2.82}}, {"line": "Cl 2p3/2", "atom": "Cl2", "which_is": "Cl, bonded to Si of the surface", "atoms_like_it_with_itself": 1, "bond_lengths_ang": {"surface Si": [2.08]}, "height_over_the_clean_face's_outermost_heavy_atom_ang": 1.6, "binding_energy_eV": {"r²SCAN": 204.03, "HSE06": 203.97, "PBEsol": 203.95}, "shifts": [{"from": "free Si2Cl6's Cl bonded to Si", "eV": {"r²SCAN": -2.43, "HSE06": -2.5, "PBEsol": -2.47}, "initial-state_part_in_r²SCAN_eV": -0.51, "final-state_part_in_r²SCAN_eV": -1.92}], "in_r²SCAN": {"bader_charge_without_and_with_the_hole_e": [-0.76, -0.04], "species'_gain_of_bader_electrons_with_the_hole": 0.15, "correction_for_the_hole's_images_already_included_eV": 2.69}}, {"line": "Si 2p3/2", "atom": "Si3", "which_is": "Si in Cl5Si2, bonded to 3 Cl and Si", "atoms_like_it_with_itself": 1, "bond_lengths_ang": {"Cl": [2.02, 2.03, 2.09], "Si": [2.35]}, "height_over_the_clean_face's_outermost_heavy_atom_ang": 3.0, "binding_energy_eV": {"r²SCAN": 107.88, "HSE06": 107.98, "PBEsol": 107.66}, "shifts": [{"from": "the substrate's own line", "eV": {"r²SCAN": 3.64, "HSE06": 3.68, "PBEsol": 3.32}, "initial-state_part_in_r²SCAN_eV": 2.54, "final-state_part_in_r²SCAN_eV": 1.1}, {"from": "free Si2Cl6's Si bonded to 3 Cl and Si", "eV": {"r²SCAN": -1.3, "HSE06": -1.32, "PBEsol": -1.39}, "initial-state_part_in_r²SCAN_eV": 0.23, "final-state_part_in_r²SCAN_eV": -1.53}], "in_r²SCAN": {"bader_charge_without_and_with_the_hole_e": [2.05, 1.34], "species'_gain_of_bader_electrons_with_the_hole": 0.39, "correction_for_the_hole's_images_already_included_eV": 3.03}}, {"line": "Cl 2p3/2", "atom": "Cl4", "which_is": "Cl in Cl5Si2, bonded to Si", "atoms_like_it_with_itself": 4, "bond_lengths_ang": {"Si": [2.07]}, "height_over_the_clean_face's_outermost_heavy_atom_ang": 1.6, "binding_energy_eV": {"r²SCAN": 204.81, "HSE06": 204.77, "PBEsol": 204.68}, "shifts": [{"from": "free Si2Cl6's Cl bonded to Si", "eV": {"r²SCAN": -1.65, "HSE06": -1.69, "PBEsol": -1.75}, "initial-state_part_in_r²SCAN_eV": 0.11, "final-state_part_in_r²SCAN_eV": -1.76}], "in_r²SCAN": {"bader_charge_without_and_with_the_hole_e": [-0.75, -0.03], "species'_gain_of_bader_electrons_with_the_hole": 0.35, "range_of_the_like_atoms'_initial-state_shifts_from_this_one_eV": [-0.1, 0.06], "correction_for_the_hole's_images_already_included_eV": 2.82}}, {"line": "Cl 2p3/2", "atom": "Cl5", "which_is": "Cl in Cl5Si2, bonded to Si", "atoms_like_it_with_itself": 1, "bond_lengths_ang": {"Si": [2.09]}, "height_over_the_clean_face's_outermost_heavy_atom_ang": 1.8, "binding_energy_eV": {"r²SCAN": 205.19, "HSE06": 205.17, "PBEsol": 205.07}, "shifts": [{"from": "free Si2Cl6's Cl bonded to Si", "eV": {"r²SCAN": -1.27, "HSE06": -1.29, "PBEsol": -1.35}, "initial-state_part_in_r²SCAN_eV": 0.6, "final-state_part_in_r²SCAN_eV": -1.87}], "in_r²SCAN": {"bader_charge_without_and_with_the_hole_e": [-0.73, -0.04], "species'_gain_of_bader_electrons_with_the_hole": 0.26, "correction_for_the_hole's_images_already_included_eV": 2.9}}, {"line": "Si 2p3/2", "atom": "Si6", "which_is": "surface Si bonded to 3 Si, and to Cl of the species", "atoms_like_it_with_itself": 1, "bond_lengths_ang": {"Si": [2.36, 2.36, 2.41], "species Cl": [2.08]}, "height_over_the_clean_face's_outermost_heavy_atom_ang": -0.3, "binding_energy_eV": {"r²SCAN": 105.13, "HSE06": 105.2, "PBEsol": 105.14}, "shifts": [{"from": "the substrate's own line", "eV": {"r²SCAN": 0.89, "HSE06": 0.91, "PBEsol": 0.8}, "initial-state_part_in_r²SCAN_eV": 0.69, "final-state_part_in_r²SCAN_eV": 0.2}], "in_r²SCAN": {"bader_charge_without_and_with_the_hole_e": [0.56, -0.51], "correction_for_the_hole's_images_already_included_eV": 2.52}}, {"line": "Si 2p3/2", "atom": "Si7", "which_is": "surface Si bonded to 3 Si, and to Si of the species", "atoms_like_it_with_itself": 1, "bond_lengths_ang": {"Si": [2.36, 2.36, 2.41], "species Si": [2.33]}, "height_over_the_clean_face's_outermost_heavy_atom_ang": -0.3, "binding_energy_eV": {"r²SCAN": 104.53, "HSE06": 104.62, "PBEsol": 104.6}, "shifts": [{"from": "the substrate's own line", "eV": {"r²SCAN": 0.28, "HSE06": 0.32, "PBEsol": 0.26}, "initial-state_part_in_r²SCAN_eV": 0.22, "final-state_part_in_r²SCAN_eV": 0.06}], "in_r²SCAN": {"bader_charge_without_and_with_the_hole_e": [0.23, -1.44], "correction_for_the_hole's_images_already_included_eV": 2.56}}], "agreement_of_the_functionals": {"shifts_whose_sign_they_agree_on": 9, "shifts_whose_sign_they_disagree_on": 0, "their_mean_span": "0.13 eV, or 7% of the shifts' mean size"}, "clean_face's_top_atoms'_binding_energies_in_r²SCAN_eV": ["Si bonded to 3 Si, 0.0 Å deep: 103.74", "Si bonded to 4 Si, 1.5 Å deep: 104.27", "Si bonded to 3 Si, 0.7 Å deep: 104.46"], "structure": {"about": "In Å, with z along the outward normal. The atoms with lines are numbered, and the rest of the species and the slab's nearest atoms follow.", "cell_ang": [[10.872, 0.0, 0.0], [0.0, 10.872, 0.0], [0.0, 0.0, 24.0]], "atoms": ["Si1 0.00 0.00 0.00", "Cl2 2.84 -3.01 -0.17", "Si3 1.58 1.25 1.20", "Cl4 -1.59 1.32 -0.21", "Cl5 2.30 2.81 0.00", "Si6 2.34 -2.47 -2.12", "Si7 0.64 -0.75 -2.11", "Cl -0.59 -1.54 1.22", "Cl 0.72 2.13 2.81", "Cl 3.17 0.14 1.77", "Si 4.12 -1.41 -3.25", "Si 1.28 -4.24 -3.25", "Si -1.22 -1.60 -3.29", "Si 1.49 1.07 -3.33", "Si 3.51 1.82 -2.42", "Si -3.37 3.21 -2.51", "Si 0.09 -2.92 -4.78", "Si 2.80 -0.23 -4.80"]}, "run_times": ["the ground state of a slab in VASP, in PBEsol and then r²SCAN, with its answer to a field (80 atoms): 422 s on 16 vCPUs (AMD EPYC).", "the ground state of a slab in VASP, in PBEsol and then r²SCAN and then HSE06 (80 atoms): 459 s on 16 vCPUs (AMD EPYC).", "a core hole of a slab in VASP, in PBEsol and then r²SCAN, 7 runs (80 atoms): 212 to 315 s each on 16 vCPUs (AMD EPYC, Intel Xeon).", "a core hole of a slab in VASP, in PBEsol and then r²SCAN and then HSE06, 7 runs (80 atoms): 354 to 511 s each on 16 vCPUs (AMD EPYC, Intel Xeon)."]}